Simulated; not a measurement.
{"formula": "Sr2NiIrGe2", "space_group": "Ibam", "property": "Bader charges", "method": {"name": "r²SCAN+rVV10, with Bader's analysis of the density", "program": "our DFT code", "known_error": "In our tests on over 100 crystals, our DFT code's and VASP's mean charges of an element differed by 0.01 e in the median, and by about 0.3 e at most, in perchlorates, where our DFT code's match a calculation with all the electrons."}, "notes": ["A Bader charge is not an oxidation state: in a salt it's usually smaller, and in an alloy it also counts how the atoms share the space.", "Our own script averages the atoms' charges, and gives any maximum of the density on a bond between two like atoms of a non-metal or metalloid to those atoms.", "Electrons between the atoms, as in an electride, count as an atom's unless the density has a maximum there.", "The values leave out spin–orbit coupling."], "values": {"mean_charges_e": {"Sr": 1.2, "Ni": -0.19, "Ir": -0.95, "Ge": -0.63}, "mean_basin_volumes_Å3": {"Sr": 25.4, "Ni": 14.0, "Ir": 21.7, "Ge": 29.3}}, "structure": {"cell": {"a": 5.655, "b": 17.604, "c": 5.829}, "sites": [["Sr", "8j", 0.248, 0.3474, 0], ["Ni", "4a", 0, 0, 0.25], ["Ir", "4b", 0.5, 0, 0.25], ["Ge", "8j", 0.2387, 0.0743, 0]], "relaxed_in": "r²SCAN+rVV10", "starting_structure": "a calculated one from the Alexandria database"}, "ground_state": {"method": "r²SCAN+rVV10", "program": "our DFT code", "energy_above_hull_meV_per_atom": 32, "magnetic_order": "none"}, "run_times": {"this_property": ["Our DFT code, r²SCAN+rVV10 single point with Bader charges (12 atoms, 288 k-points): 22 s on 16 vCPUs (AMD EPYC)."]}}